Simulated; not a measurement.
{"formula": "EuMnO3", "space_group": "Pnma", "property": "the elastic constants, and the bulk, shear and Young's moduli", "method": {"name": "small strains, starting from the crystal as relaxed in rVV10", "program": "VASP 6.6.1", "run_in": "rVV10", "as_run": ["VASP strained the relaxed crystal, in rVV10."], "in_general": "The cell is strained slightly along each independent direction, its atoms are relaxed, and the elastic constants are read from the stresses, in the ground state's own method and magnetic order. The moduli are Hill's means for a dense polycrystal at 0 K. They say how a perfect crystal gives at first, and nothing of when it yields or breaks. Our DFT code, VASP or ABINIT gives the forces and stresses, and our own scripts fit the constants to them. Outside our DFT code they also relax the atoms, and they correct VASP's stress for its cutoff.", "caveats": ["The ground state's runs didn't search the filling of the open d or f shell, so a state of lower energy, perhaps with a gap, may have been missed."]}, "notes": ["VASP strained the relaxed crystal, in rVV10."], "structure": {"cell": {"a": 5.478, "b": 7.704, "c": 5.448}, "sites": [["Eu", "4c", 0.0365, 0.25, 0.4939], ["Mn", "4a", 0, 0, 0], ["O", "4c", 0.4894, 0.25, 0.5668], ["O", "8d", 0.2139, 0.535, 0.7137]], "relaxed_in": "rVV10", "starting_structure": "a measured one from the Crystallography Open Database"}, "values": {"bulk_modulus_in_GPa": null, "shear_modulus_in_GPa": null, "Young's_modulus_in_GPa": null}, "notes_on_the_results": {"notes": ["Stiffness: no result. A strained cell's calculation didn't finish."]}, "run_times": {"this_calculation": ["The learned potential PET-OMat, finite-difference Hessian to precondition DFT's relaxation (20 atoms): 15 s on 4 vCPUs (Intel Xeon).", "VASP, rVV10 relaxation in a fixed cell for the elastic constants, unfinished (20 atoms, 968 k-points, spin-polarised): 5.0 h on 32 vCPUs (AMD EPYC).", "Together these used 160 vCPU-hours."]}}